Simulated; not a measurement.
{"formula": "NaTl4In3Br8", "space_group": "R-3m", "property": "spin–orbit splittings at the band edges", "method": {"name": "r²SCAN with spin–orbit coupling", "program": "dft", "known_error": "In our tests on 11 semiconductors with no atom heavier than tellurium, r²SCAN's split-off energies were typically 5% under the measured ones (in Carrier and Wei, arXiv:cond-mat/0403409), while its gaps are usually too narrow, and its spin splittings have had only one test against measurement (Sakano et al., arXiv:1205.3005)."}, "notes": ["The bands, and so the gap, were made self-consistent with spin–orbit coupling, with no atom moved.", "The crystal has an inversion, which with time reversal keeps every level twofold, so no band's spins are split.", "The remaining notes are on the crystal's structure and ground state.", "Without spin–orbit coupling, the gap in r²SCAN+rVV10 of a halide of Tl or Pb is typically about 10% too narrow.", "With spin–orbit coupling a gap in r²SCAN+rVV10 is usually too narrow, so it needn't be nearer the real one than the gap without."], "values": {"r²SCAN_gap_without_the_coupling_eV": 1.65, "r²SCAN_gap_with_the_coupling_eV": 1.53, "valence_top_at": "Γ", "conduction_bottom_at": "Γ", "valence_spin_splitting_meV": 0, "valence_spin_splitting_coefficient_α_eV_Å": 0, "conduction_spin_splitting_meV": 0, "conduction_spin_splitting_coefficient_α_eV_Å": 0}, "structure": {"cell": {"a": 9.23, "c": 22.459}, "sites": [["Na", "3a", 0, 0, 0], ["Tl", "3b", 0, 0, 0.5], ["Tl", "9d", 0.5, 0, 0.5], ["In", "9e", 0.5, 0, 0], ["Br", "6c", 0, 0, 0.251], ["Br", "18h", 0.1589, 0.8411, 0.0786]], "relaxed_in": "r²SCAN+rVV10", "starting_structure": "a calculated one from the Alexandria database"}, "ground_state": {"method": "r²SCAN+rVV10", "program": "dft", "energy_above_hull_meV_per_atom": 56, "magnetic_order": "none"}, "notes_on_the_results": {"notes": ["Without the coupling, the valence edge at Γ has three levels within 37 meV. With it, the second pair of levels there lies under 1 meV lower than the first, and the third 37 meV lower. The closest fit to one threefold level has a split-off energy of 1.4 meV. That doesn't count as a value, since unrelated levels can fit so small an energy by chance.", "Without the coupling, the conduction edge isn't a threefold level that lies clear of the other bands, so it gets no split-off energy."]}, "run_times": {"this_property": ["r²SCAN single point, 2 runs (16 atoms): 9 s (16 k-points) and 17 s (4×4×4 k-mesh) on 4 vCPUs (Intel Xeon).", "r²SCAN single point with band energies (16 atoms, 16 k-points, bands at 30 k-points): 7 s on 16 vCPUs (Intel Xeon).", "r²SCAN single point with band energies (16 atoms, 16 k-points, bands at 3 k-points): 11 s on 4 vCPUs (Intel Xeon).", "r²SCAN+SOC single point with band energies (16 atoms, 16 k-points, with a search for the band edges over many further k-points): 37 s on 16 vCPUs (Intel Xeon).", "Together these used 14 vCPU-minutes."]}}